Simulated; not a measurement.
{"fragment": "AlI4", "formula": "AlI4", "face": "η₂-CuAl(001)", "about": "Part of a network of reactions for the thermal atomic layer deposition of CuAl on itself. The slab was cut from the crystal at rev-vdW-DF2's lattice (a = 12.064, b = 4.085, c = 6.914 Å), and is 11.3 Å thick, with its lowest 70% of atoms held and Al and Cu outermost. That cell is monoclinic, with β = 124.9°. In rev-vdW-DF2 it had the lowest surface energy of 43 endings of 6 low-index faces that aren't polar, each in its smallest cell, at chemical potentials midway between those of the film's equilibria with its two neighbouring solids. In rev-vdW-DF2's tests of this slab with Cl, CO and an adatom, a finer k-mesh than the energies' moved an energy of adsorption by up to 0.02 eV (1.6%), a wider cell (where the site was the same) by 0.01 eV (1.1%), and more held layers by 0.05 eV (3.6%), where the percentages are of those energies' mean size. The film is taken to be this form of the crystal, though it may grow in another, or be amorphous.", "method": "Plane-wave PAW DFT. rev-vdW-DF2 made the structures and vibrations, from starts that learned potentials proposed, and r²SCAN+rVV10, optB88-vdW and RPBE are single points on those structures. optB88-vdW is close kin to rev-vdW-DF2, so their agreement shows little, and RPBE has no dispersion, so it binds large fragments too weakly. A star marks what is adsorbed. Each fragment is alone in its cell on a clean face, where a film that grows is crowded and rough. Energies are electronic, with no zero-point energy unless they say so. The slab is Al60Cu55, with its lowest 80 atoms held, in a cell of 1.23 nm² by 30 Å, with a dipole correction. Its k-mesh is 2×2 shifted for structures and 3×3 shifted for energies, which are extrapolated from a Gaussian smearing of 0.2 eV. Each energy had a search for lower electronic states. rev-vdW-DF2's also tested for a magnet, and the other methods have spin only where it found one. Free molecules and solids were relaxed in rev-vdW-DF2 too, in cells and meshes of their own, and each method has one cutoff for them and the slab. Atoms count as bonded within 1.22 times the sum of their covalent radii plus 0.1 Å, and hollows of different stacking aren't told apart. Wavenumbers are with the slab held still, so by the reduced mass the stretch of a bond to one of its atoms is too low, by up to about half where that atom is much the lighter.", "search": "The learned potential PET-MAD relaxed 112 starts, which were made by docking it at random sites. It then tried 96 changes to the lowest. Another learned potential relaxed 144 more starts. DFT relaxed 2 of the proposed structures.", "known_errors": ["Against 9 binding energies of H, O and small molecules on Ru, Rh and Ir, derived from measurements, the mean absolute error was 0.33 eV (29% of the mean size) in rev-vdW-DF2, 0.49 (43%) in r²SCAN+rVV10, 0.33 (29%) in optB88-vdW and 0.29 (25%) in RPBE. In rev-vdW-DF2, all of them were too strong. RPBE's error is mostly that of NH₃ and two alkanes, which it binds too weakly or not at all. In rev-vdW-DF2, 7 differences between them of over 0.2 eV (0.61 on average) were 25% off, and 100% had the right sign. So rev-vdW-DF2 missed our pass mark (0.2 eV and 25%, with differences under 50% off and 85% right in sign). Trends between faces are barely tested. No measured case had a halogen, a precursor or a large ligand, or was on Mo or a compound.", "In all 26 whole reactions that were checked against tabulated enthalpies (of metal halides, carbonyls and RuO₄), all four methods put the way from the gaseous precursor to the film too far uphill, by a mean 1.6 to 1.9 eV a molecule (47% to 57% of the mean size). Their spread doesn't show this error, and how it's shared among the steps is unknown.", "A random 75 early fragments were searched again, about three times as hard and from another seed. In rev-vdW-DF2 that found a state over 0.1 eV lower (3% of a mean formation energy) in 6 of them, by at most 0.8 eV. The larger ones among them had had about 50 to 65 starts on PET-MAD, where later ones have 112."], "first_starts_that_became_something_else_on_PET-MAD": {"AlI3* + I*": 64, "AlI2* + 2 I*": 1}, "formation_energy_eV": {"reaction": "Al(solid) + 4 HI(g) → AlI4* + 2 H2(g)", "rev-vdW-DF2": -7.04, "r²SCAN+rVV10": -7.26, "optB88-vdW": -7.45, "RPBE": -5.33, "range": "2.12 eV, 31% of their mean size (0.41 eV without RPBE)", "signs": "agree"}, "in_rev-vdW-DF2": {"bonded": "Al to 1 Cu; I to 1 Al (×4)", "bonds_to_the_slab_Å": {"Al1–Cu(s)": [2.35], "I2–Al(s)": [2.73], "I3–Al(s)": [2.71], "I4–Al(s)": [2.73], "I5–Al(s)": [2.71]}, "own_bonds_Å": {"Al1–I2": 2.91, "Al1–I3": 2.94, "Al1–I4": 2.91, "Al1–I5": 2.94}, "bader_charge_e": -1.33, "bader_charges_e": {"Al1": 1.44, "I2": -0.7, "I3": -0.69, "I4": -0.7, "I5": -0.69}, "work_function_eV": {"clean": 4.09, "with_it": 4.63}, "d_band_centre_of_the_bonded_atoms_when_clean_eV": -3.45, "largest_move_of_a_slab_atom_Å": 0.3, "structure_Å": "Al1 0.00 0.00 2.17; I2 0.68 -2.77 2.76; I3 2.76 0.77 2.80; I4 -2.75 -0.73 2.76; I5 -0.66 2.79 2.81; Cu(s) 0.01 0.02 -0.18; Al(s) 1.00 -2.27 0.09; Al(s) 2.47 0.23 0.16; Al(s) -2.47 -0.22 0.09; Al(s) -1.00 2.28 0.16"}, "doubts": ["Some of these results are doubtful; see the notes after them."], "notes_on_the_results": {"doubts": ["In DFT 1 of its 2 starts didn't stay whole, and the lowest of those became AlI3* + I*, so this minimum may be a high and short-lived one, whose energy is no guide to how strongly the face binds it."]}, "run_times": ["a search for a fragment's poses with the learned potential PET-MAD (120 atoms): 1,097 s on 16 vCPUs (Intel Xeon).", "relaxations with a learned potential, and not DFT (120 atoms): 21 s on one shared H100.", "rev-vdW-DF2 relaxation of a slab, 3 runs (115 to 120 atoms): 109 to 561 s each on 16 vCPUs (Intel Xeon).", "rev-vdW-DF2 single point on a slab, with a search for lower electronic states, 3 runs (115 to 120 atoms): 36 to 592 s each on 16 vCPUs (AMD EPYC, Intel Xeon).", "r²SCAN+rVV10 single point on a slab, with a search for lower electronic states, 2 runs (115 to 120 atoms): 228 to 421 s each on 16 vCPUs (AMD EPYC, Intel Xeon).", "optB88-vdW single point on a slab, with a search for lower electronic states, 2 runs (115 to 120 atoms): 69 to 135 s each on 16 vCPUs (AMD EPYC, Intel Xeon).", "RPBE single point on a slab, with a search for lower electronic states, 2 runs (115 to 120 atoms): 85 to 92 s each on 16 vCPUs (AMD EPYC).", "rev-vdW-DF2 force constants of an adsorbate by finite differences in the DFT code (120 atoms): 692 s on 16 vCPUs (AMD EPYC)."]}